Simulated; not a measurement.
{"formula": "ScPd6Ge", "space_group": "Amm2", "property": "optical response and colour of a metal", "method": {"name": "r²SCAN", "program": "dft", "known_error": "In our tests on 21 metals, its reflectance near 633 nm missed the measured one by 4 percentage points in the median, but by 19 to 28 in copper, TiN and AuAl₂, and in an earlier test by 38 in VN."}, "notes": ["The spectrum is that of independent particles, without local fields or spin–orbit coupling. The free electrons' damping isn't calculated, but taken as 0.1 eV. The transitions between bands are smeared by 0.1 eV, and their lifetimes, which would smooth peaks and dips, are left out.", "A reflectance is a flat surface's at normal incidence, and the colour is that of its mirror reflection in daylight. They and ε are means over polarisations. The film is free-standing and has that mean ε, and the sunlight is AM1.5G. The sphere is far smaller than the wavelength, and a value for a range is a mean over photon energy.", "The lowest plasmon is taken as the first energy at which ε₁ rises through zero with an ε₂ under 2, or under 5 if that zero is sharp."], "structure": {"cell": {"a": 3.946, "b": 7.567, "c": 8.199}, "sites": [["Sc", "2a", 0, 0, 0], ["Pd", "2a", 0, 0, 0.4634], ["Pd", "2b", 0.5, 0, 0.2255], ["Pd", "4d", 0, 0.2228, 0.7286], ["Pd", "4e", 0.5, 0.2413, 0.9701], ["Ge", "2b", 0.5, 0, 0.6876]], "relaxed_in": "r²SCAN", "starting_structure": "a calculated one from the Alexandria database"}, "values": {"unscreened_plasma_energy_of_free_electrons_eV": 4.21, "least_unscreened_plasma_energy_over_polarisations_eV": 3.93, "polarisation_of_plasmon_and_onset": "along a", "lowest_plasmon_eV": null, "interband_onset_eV": null, "reflectance_percent": {"450 nm": 53, "550 nm": 58, "633 nm": 59, "650 nm": 59}, "permittivity_at_633_nm": {"ε1": -4.1, "ε2": 21}, "interband_ε2": {"0.5 eV": 67, "0.75 eV": 43, "1 eV": 37, "1.25 eV": 39, "1.5 eV": 32, "2 eV": 21, "3 eV": 14, "5 eV": 7.7}, "plasmonic_quality_−ε1/ε2_at_633_nm": 0.19, "colour_CIELAB": {"L*": 80, "a*": -1, "b*": 4, "C*": 4}, "sunlight_absorbed_by_an_opaque_piece_percent": 39, "daylight_through_a_10_nm_film_percent": 22, "width_of_hyperbolic_range_eV": 0.0, "absorption_of_a_small_sphere_in_water_um2_per_um3": {"400 to 700 nm": 16, "700 to 1350 nm": 4.3}, "mean_interband_ε2_from_800_to_2500_nm": 42}, "ground_state": {"method": "r²SCAN", "program": "dft", "energy_above_hull_meV_per_atom": 86, "magnetic_order": "none"}, "notes_on_the_results": {"notes": ["The free electrons' plasma energy is 4.21 eV (4.4 along a, 4.2 along b and 3.9 along c). The plasmon is given for light polarised along a, where the crystal conducts best. That polarisation's ε₁ first rises through zero at 1.20 eV, but with an ε₂ of 39 that is too damped to count as a plasmon. That polarisation has no plasmon up to 24 eV.", "For light polarised along a, the ε₂ of the transitions between bands is already over 1 at 0.3 eV, the lowest energy that is looked at, so no onset is given.", "At 633 nm, by axis, ε is −9.8 + 22i along a, −0.06 + 21i along b and −2.4 + 21i along c. Depending on the polarisation, it reflects 65% along a, 54% along b and 57% along c, a contrast of 11 points.", "The absorption of a small sphere of it in water has no strong, clear peak between 0.5 and 5 eV, but rises to 67 μm² per μm³ by 5 eV. The sphere's plasmon needs ε₁ near −3.5 and a small ε₂.", "From 0.81 eV to 1.19 eV, ε₁ is negative for one polarisation and positive for another, and that is the widest of several such stretches. But to count as hyperbolic it has to be larger in size than ε₂ in both, and no such range is 0.05 eV wide. Within that stretch it comes nearest at 0.90 eV, where ε is −10 + 45i along a, −5.9 + 35i along b and 7.1 + 33i along c."]}, "run_times": {"this_property": ["r²SCAN single point with independent-particle optics (8 atoms, 512 k-points, 141 bands, k·p interpolation between the k-points): 2.6 min on 4 vCPUs (AMD EPYC)."]}}